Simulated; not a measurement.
{"formula": "TiNi3", "space_group": "P6_3/mmc", "property": "relaxed structure and ground state", "method": {"name": "vdW-DF3-opt2", "program": "VASP 6.6.1", "in_general": "The crystal is relaxed with density functional theory in VASP, a plane-wave PAW code, using vdW-DF3-opt2, a nonlocal van der Waals functional, with spin. DFT starts from a learned potential's guess (PET-MAD or PET-OMat) where that lies near the starting structure, and from the starting structure too where the guess goes far. A few collinear magnetic orders are tried wherever a moment survives, and the relaxation keeps the starting symmetry unless such an order lowers it. All this is at 0 K, for perfectly ordered crystals, without zero-point energy, spin–orbit coupling or a Hubbard U. VASP gives the energies, forces and stresses, and our own optimiser moves the atoms and the cell, with the stress corrected for the finite cutoff."}, "structure": {"cell": {"a": 5.066, "c": 8.264}, "sites": [["Ti", "2a", 0, 0, 0], ["Ti", "2c", "1/3", "2/3", 0.25], ["Ni", "6g", 0.5, 0, 0], ["Ni", "6h", 0.8283, 0.6566, 0.25]], "relaxed_in": "vdW-DF3-opt2", "starting_structure": "a measured one from the Crystallography Open Database", "before_relaxation": {"space_group": "P6_3/mmc", "cell": {"a": 5.096, "c": 8.304}, "sites": [["Ti", "2a", 0, 0, 0], ["Ti", "2c", "1/3", "2/3", 0.25], ["Ni", "6g", 0.5, 0, 0], ["Ni", "6h", 0.8334, 0.6668, 0.25]]}}, "values": {"volume_Å3_per_atom": 11.48, "density_g_per_cm3": 8.1, "formation_energy_eV_per_atom": -0.515, "band_gap_eV": 0.0, "magnetic_order": "none"}, "measured": ["Measured at an unlisted temperature: a = 5.096 Å and c = 8.304 Å (Zeitschrift für Kristallographie 101, 78, 1939; COD 1010452). Cells that old were often given in kX units, and so may be 0.2% too short. The relaxed volume is 1.6% smaller. In the measured cell, the relaxed fractional coordinates put every atom within 0.05 Å of its measured place."], "notes_on_the_results": {"notes": ["Relaxed TiNi₃: space group P6_3/mmc, 16 atoms in the primitive cell, 11.48 Å³ per atom, 8.10 g/cm³", "Neighbours: Ti1 has 12 Ni (6 at 2.53 and 6 at 2.56 Å) [cuboctahedron]. Ti2 has 12 Ni at 2.53 Å [anticuboctahedron]. Ni1 has 8 Ni (4 at 2.52 and 4 at 2.53 Å) and 4 Ti at 2.53 Å [cuboctahedron]. Ni2 has 8 Ni (2 at 2.46, 4 at 2.52 and 2 at 2.61 Å) and 4 Ti (2 at 2.53 and 2 at 2.56 Å) [anticuboctahedron]. The shortest Ti–Ti distance is 3.58 Å.", "Formation energy: −0.515 eV per atom, from ω-Ti (space group P6/mmm; vdW-DF3-opt2 puts this form 12 meV per atom lower than hcp Ti) and ferromagnetic fcc Ni (space group Fm-3m).", "Magnetism: no moments. No lower state came from starting with parallel spins.", "Band gap (vdW-DF3-opt2): none, as the valence and conduction bands overlap, by at least 0.63 eV. The density of states at the Fermi level, averaged over about 0.1 eV, is 0.20 per eV per atom."]}, "run_times": {"this_calculation": ["VASP, vdW-DF3-opt2 single point, 5 runs (16 atoms): from 2.4 min (48 k-points, spin-polarised, light settings) to 5.7 min (320 k-points) on 32 vCPUs, summing to 22 min.", "The learned potential PET-OMat, finite-difference Hessian to precondition DFT's relaxation, 2 runs (16 atoms): 9 to 12 s each on 4 vCPUs.", "VASP, vdW-DF3-opt2 relaxation, 2 runs (16 atoms): 9.8 min (144 k-points, 3 steps) and 17 min (320 k-points, 5 steps) on 32 vCPUs.", "VASP, vdW-DF3-opt2 single point with band energies (16 atoms, 320 k-points, bands at 309 k-points): 33 min on 32 vCPUs (AMD EPYC).", "Together these used 44 vCPU-hours."]}}